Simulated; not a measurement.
{"formula": "C8H12Cl2N6O4", "space_group": "C2/c", "property": "refractive index and optical absorption", "method": {"name": "r²SCAN+rVV10 by independent particles, moved to HSE06's gap, without excitons, local fields, phonons or spin–orbit coupling", "program": "dft", "known_error": "In our tests on three crystals of molecules or rare-gas atoms the refractive index was 6 to 9% too high, partly because their relaxed cells are denser than the measured ones."}, "notes": ["Local fields, which are strong in a molecule or a molecular ion, would lower the index most along its bonds, and can halve the birefringence, though they hardly changed a carbonate's.", "The onsets rest on HSE06's gap, which is too narrow in such crystals, and leave out excitons, which lower a real edge and so take back much of that error, or reverse it. In our two tests, that gap lay 0.3 and 0.4 eV above the measured edge of absorption.", "Coordinates of k are in the reciprocal axes of the conventional cell."], "caution": "The crystal's structure or ground state is in some doubt; see the notes after the results.", "values": {"refractive_index_at_long_wavelengths": 1.88, "electronic_permittivity": 3.54, "refractive_index_at_589_nm": 2.01, "refractive_index_at_589_nm_by_polarisation": {"along b": 1.87, "along c": 1.88, "perpendicular to the bc plane": 2.24}, "birefringence_at_long_wavelengths": 0.353, "birefringence_at_589_nm": 0.375, "abbe_number": null, "onset_of_direct_absorption_at_1_per_μm_eV": 2.51, "onset_above_band_gap_eV": 0.07, "onset_of_direct_absorption_at_10_per_μm_eV": 2.59, "direct_absorption_at_589_nm_per_μm": 0, "efficiency_of_an_ideal_solar_cell_0.5_μm_thick_by_direct_absorption_percent": 9.9}, "structure": {"cell": {"a": 19.393, "b": 3.617, "c": 18.333, "beta": 115.85}, "sites": [["C", "8f", 0.0164, 0.1328, 0.0789], ["C", "8f", 0.0578, 0.1911, 0.4826], ["C", "8f", 0.0754, 0.0444, 0.5678], ["C", "8f", 0.1875, 0.3204, 0.8524], ["H", "8f", 0.0809, 0.1013, 0.7928], ["H", "8f", 0.0974, 0.3633, 0.88], ["H", "8f", 0.175, 0.1587, 0.7398], ["H", "8f", 0.2145, 0.463, 0.462], ["H", "8f", 0.2133, 0.0813, 0.5723], ["H", "8f", 0.2317, 0.2384, 0.1875], ["O", "8f", 0.1104, 0.3555, 0.4742], ["O", "8f", 0.1417, 0.0941, 0.6221], ["N", "8f", 0.1158, 0.2574, 0.84], ["N", "8f", 0.2122, 0.2202, 0.798], ["N", "8f", 0.2353, 0.4801, 0.9214], ["Cl", "8f", 0.0379, 0.298, 0.1756]], "relaxed_in": "r²SCAN+rVV10", "starting_structure": "a measured one from the Crystallography Open Database"}, "ground_state": {"method": "r²SCAN+rVV10", "program": "dft", "energy_above_hull_meV_per_atom": 182, "magnetic_order": "none"}, "notes_on_the_results": {"notes": ["Every transition is moved up by 0.75 eV, which makes the least direct gap 2.51 eV, as in HSE06. The band gap in HSE06 is 2.45 eV, and without phonons nothing is absorbed between the two.", "The transition across r²SCAN+rVV10's least direct gap, at a point near k = (0, 0.12, 0), is weak: its Kane energy 2|p|²/m is 0.11 eV, as a mean over polarisations. That is summed over the 2 transitions within about 0.03 eV of the lowest. The first transition at that point whose mean Kane energy is 1 eV or more lies 0.80 eV higher. But absorption is strong just above that gap, so the transition across the least direct gap doesn't describe the edge.", "Some polarisation reaches 1 per μm at 2.51 eV, and at 4.14 eV all of them do, a spread of 1.63 eV. The first polarisation lies along b and the last along b, 0° apart. In between, the strongest absorption falls back to 0.00 per μm, at 3.09 eV.", "Up to 10 eV, the mean ε₂, smoothed by 0.1 eV, has 6 peaks, of which the lowest in energy and the most prominent are 0.93 at 2.6 eV, 3.2 at 3.3 eV, 3.3 at 6.0 eV and 3.8 at 7.4 eV.", "The mean index rises by 0.3299 from 656 to 486 nm, for an Abbe number of 3.1, which doesn't count, since the crystal absorbs at or near those wavelengths.", "Sunlight (AM1.5G) offers 6.9 mA/cm² above the band gap of 2.45 eV, of which a film 500 nm thick on a mirror, with no reflection at its front, absorbs 5.0 by direct transitions. With only the radiative loss of a perfect absorber with that gap, a film's efficiency would be 9.9%.", "The remaining notes are on the crystal's structure and ground state.", "In our tests on crystals of molecules, so narrow a gap in r²SCAN+rVV10 was typically 25 to 40% narrower than HSE06's, which may itself be too narrow."]}, "run_times": {"this_property": ["HSE06 single point with band energies (64 atoms, 24 k-points, bands at 5 k-points): 79 s on 32 vCPUs (Intel Xeon).", "r²SCAN+rVV10 single point with independent-particle optics (64 atoms, 40 k-points, 20-point k-mesh for the optics, 258 bands, k·p interpolation between the k-points): 84 s on 16 vCPUs (Intel Xeon).", "r²SCAN+rVV10 single point with independent-particle optics (64 atoms, 40 k-points, 1 k-point for the optics, 81 empty bands): 42 s on 16 vCPUs (Intel Xeon).", "Together these used 76 vCPU-minutes."]}}